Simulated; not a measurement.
{"material": "amorphous HfSiO₄", "defect": "W in place of Hf", "method": "These results are calculated by density functional theory, in the hybrid HSE06 unless a key names another functional. The film is modelled by 6 periodic cells, with no surface, which were chosen from 8 for a low energy, a wide gap and few dangling bonds. First the learned potential PET-MAD-S 1.6 quenched them from the melt at about 70 K/ps, with springs to keep hot anions from pairing. r²SCAN then aged each by keeping whichever of over 100 local disturbances lowered it, and r²SCAN+rVV10 relaxed it to zero stress. Plain r²SCAN then relaxed its atoms once more. Each site is a random Hf atom of a cell. The film only relaxes about the defect, and isn't melted or annealed with it, so an impurity that was there during growth may be bonded otherwise. Our plane-wave PAW DFT code relaxed each charge at fixed volume and spin, first in r²SCAN (500 eV) from distorted starts and from the neighbouring charges' structures, and then in HSE06 (450 eV) from the best of those, at Γ. Spin–orbit coupling and zero-point motion are left out. Charged cells have Kumagai and Oba's correction, and vertical levels that of Gake et al., both in our own code, with the film's dielectric constants from perturbation theory in r²SCAN, at Γ in one to three of its cells.", "known_error": "In our tests, mostly on vacancies, H and main-group guests in oxides and nitrides, a site's thermodynamic level in HSE06 moved by 0.05 eV in VASP at the same structures (root mean square), by 0.2 in a cell four times as large, and by 0.2 with 60% more starts, which moved a mean of six sites by 0.1. Most hardly moved, and a few by 1 eV or more. Those starts moved HSE06's vertical levels by 0.4 eV, and formation energies in both HSE06 and r²SCAN by 0.2, apart from two sites in Si₃N₄. Where we compared them, HSE06's gaps of such cells lay from about 1.5 eV under measured ones (SiO₂ and AlN) to about 1 over (Nb₂O₅), so whether a level near an edge is in a real film's gap isn't settled.", "check_against_measurements": "In HSE06, eleven vertical levels in amorphous oxides were 0.9 eV from measured absorption, photoemission and detrapping energies (root mean square), which misses our bar of 0.6, though an absorption also has the attraction that these leave out. The error in a change was 1.2 eV, against 2.1 for predicting none. HSE06's thermodynamic levels in two silicate glasses failed against redox potentials in melts: under 80% of pairs were in order, and changes were worse than predicting none. A melt compensates each charge and these cells don't, and the errors follow the defect's charge, by about 1 eV for each unit.", "definitions": "A level is the Fermi level at which two relaxed charges are equal in energy, whatever barrier lies between them. A vertical level keeps the atoms of its first charge, and has no attraction between electron and hole. Each method's edges are its own highest filled and lowest empty levels of the same cell with nothing added. They can be tail states, and they and the film's own traps can lie on the miscoordinated atoms that a fast quench leaves. U is the level at which a charge gains an electron less that at which it loses one. It is given only at sites where every carrier is on or beside the defect, and the spin on the W changes in both steps with no bond between anions made or broken, so its mean needn't be the difference of the mean levels. A carrier counts as spread if under about half of it lies in a sphere of 15 atoms' volume. So small a cell can't hold a shallow, hydrogen-like state. A state with no unpaired electron is spin-restricted. Each method has its own state of each charge, which is the lowest that it found, except that one with a spread carrier has to be 0.7 eV lower to count, and one with a carrier trapped elsewhere 0.5 eV. Charges that weren't tried can be lower, as the film itself can trap further carriers. A bond is any contact within 0.45 Å of the covalent radii's sum that no third atom bridges at over 80°. Formation energies have the Fermi level at the method's own valence edge, and exchange atoms with bcc W and hcp Hf. They leave out what the glass itself gained, where undoing the defect shows a gain. If the W held all the change, its formal valence would be the charge plus 4. An atom's spin or share is that in its Voronoi cell.", "charges_tried": ["+2", "+1", "0", "−1"], "site": "2 of 6", "place_angstrom": [2.91, 9.06, 1.54], "bonds_of_the_Hf_that_was_there_in_r2scan": "O at 1.98, O at 2.00, O at 2.01, O at 2.07, O at 2.15, O at 2.36 Å", "the_host_cells_atoms_by_number_of_bonds_in_r2scan": {"Hf": {"5": 3, "6": 8, "7": 5, "8": 2}, "O": {"2": 35, "3": 32, "4": 5}, "Si": {"4": 18}}, "structure_before_relaxing_made_from_the_r2scan_host": {"lattice_angstrom": [[11.216, -0.168, -0.146], [-0.168, 11.274, -0.493], [-0.139, -0.49, 11.715]], "positions_angstrom": {"Hf1": [1.93, 1.25, 8.39], "Hf2": [10.09, 8.39, 4.92], "Hf3": [0.16, 4.84, 1.02], "Hf4": [9.53, 5.81, 10.0], "Hf5": [2.87, 10.13, 9.76], "Hf6": [6.29, 4.38, 2.33], "Hf7": [3.73, 6.86, 9.02], "Hf8": [10.75, 9.46, 1.72], "Hf9": [5.75, 0.67, 1.84], "Hf10": [1.45, 8.65, 7.02], "Hf11": [9.83, 2.53, 3.53], "Hf12": [9.43, 9.12, 8.58], "Hf13": [6.83, 5.53, 8.17], "Hf14": [1.08, 7.36, 10.75], "Hf15": [6.08, 7.21, 0.32], "Hf16": [0.97, 0.13, 5.03], "Hf17": [6.47, 8.53, 9.3], "O18": [9.74, 5.62, 2.14], "O19": [7.27, 0.01, 6.18], "O20": [1.06, 9.47, 5.3], "O21": [1.35, 10.7, 2.19], "O22": [5.61, 6.73, 10.04], "O23": [9.31, 8.12, 2.23], "O24": [11.22, 6.27, -0.28], "O25": [7.49, 9.39, 7.6], "O26": [4.58, 8.04, 1.12], "O27": [2.6, 1.83, 1.89], "O28": [9.45, 2.21, 8.17], "O29": [4.78, 4.81, 3.42], "O30": [7.71, 4.03, 3.76], "O31": [6.89, 4.81, 6.34], "O32": [3.09, 2.79, 7.92], "O33": [0.94, 1.02, 6.74], "O34": [7.64, 3.45, 0.33], "O35": [2.51, 5.75, 4.5], "O36": [10.19, -0.3, 8.95], "O37": [7.93, 9.89, 9.94], "O38": [8.47, 1.25, 4.09], "O39": [7.17, 4.47, 9.86], "O40": [9.7, 3.88, 11.03], "O41": [3.83, 0.64, 9.33], "O42": [7.16, 6.43, 2.04], "O43": [5.62, 9.14, 5.75], "O44": [0.48, 1.97, 9.48], "O45": [6.55, 2.37, 5.43], "O46": [9.89, 2.95, 1.48], "O47": [4.76, 4.96, 8.35], "O48": [11.25, 4.01, 7.08], "O49": [0.69, 6.78, 6.68], "O50": [2.0, 0.77, -0.49], "O51": [8.05, 7.11, 8.97], "O52": [5.71, 2.35, 10.27], "O53": [11.26, 1.35, 3.76], "O54": [1.95, -0.84, 8.53], "O55": [7.51, 0.28, 1.08], "O56": [3.42, 7.96, 6.87], "O57": [9.55, 10.2, 0.39], "O58": [0.28, 7.05, 3.86], "O59": [8.51, 6.8, -0.02], "O60": [8.97, 4.82, 8.13], "O61": [2.76, 0.8, 4.42], "O62": [4.92, 6.66, 5.15], "O63": [4.0, 4.26, 5.93], "O64": [10.4, 7.92, 9.88], "O65": [4.52, 8.95, 9.31], "O66": [2.79, 6.28, 10.58], "O67": [2.41, 8.95, 11.32], "O68": [0.91, 8.43, 1.08], "O69": [9.02, 3.35, 5.86], "O70": [3.8, 10.9, 1.83], "O71": [0.2, 5.91, 9.16], "O72": [5.77, 7.29, 7.58], "O73": [6.1, 0.27, 3.76], "O74": [1.98, 8.13, 9.0], "O75": [10.45, 9.96, 3.64], "O76": [1.57, 5.7, 2.08], "O77": [9.32, 1.36, 10.7], "O78": [4.89, 0.57, -0.14], "O79": [2.42, 5.34, 7.86], "O80": [9.3, 6.49, 4.73], "O81": [10.82, 4.25, 3.93], "O82": [3.54, 2.85, -0.38], "O83": [6.97, 9.04, -0.13], "O84": [8.25, 8.99, 5.14], "O85": [5.72, 2.57, 1.97], "O86": [-0.79, 8.85, 7.06], "O87": [5.74, 5.06, 0.31], "O88": [2.63, 7.98, 3.17], "O89": [1.11, 3.29, 0.37], "Si90": [7.08, 0.92, 4.85], "Si91": [2.23, 2.15, 0.32], "Si92": [10.29, 5.73, 3.76], "Si93": [9.19, 3.06, 0.0], "Si94": [7.47, 3.69, 5.36], "Si95": [4.91, 7.8, 6.26], "Si96": [8.21, -0.95, 0.35], "Si97": [8.7, 6.79, 1.59], "Si98": [3.6, 4.21, 7.48], "Si99": [6.42, 3.61, 10.97], "Si100": [4.05, 5.35, 4.75], "Si101": [7.13, 9.71, 6.02], "Si102": [10.17, 1.27, 9.29], "Si103": [1.81, 6.64, 3.36], "Si104": [4.61, 1.87, -1.09], "Si105": [2.7, 0.56, 2.85], "Si106": [0.77, 5.55, 7.69], "Si107": [9.69, 3.58, 7.34], "W108": [2.91, 9.06, 1.54]}}, "gap_in_hse06_ev": 6.01, "gap_in_r2scan_ev": 4.84, "levels": [{"charges": "+2/+1", "above_valence_edge_in_hse06_ev": 3.19, "below_conduction_edge_in_hse06_ev": 2.82, "above_valence_edge_in_r2scan_ev": 2.52}, {"charges": "+1/0", "above_valence_edge_in_hse06_ev": 3.72, "below_conduction_edge_in_hse06_ev": 2.29, "above_valence_edge_in_r2scan_ev": 3.04}, {"charges": "0/−1", "above_valence_edge_in_hse06_ev": 4.91, "below_conduction_edge_in_hse06_ev": 1.1, "above_valence_edge_in_r2scan_ev": 4.06}], "vertical_levels": [{"from_charge": "+2", "to_charge": "+1", "above_valence_edge_in_hse06_ev": 4.3, "below_conduction_edge_in_hse06_ev": 1.71}, {"from_charge": "+1", "to_charge": "+2", "above_valence_edge_in_hse06_ev": 1.52, "below_conduction_edge_in_hse06_ev": 4.49}, {"from_charge": "+1", "to_charge": "0", "above_valence_edge_in_hse06_ev": 4.78, "below_conduction_edge_in_hse06_ev": 1.23}, {"from_charge": "0", "to_charge": "+1", "above_valence_edge_in_hse06_ev": 2.63, "below_conduction_edge_in_hse06_ev": 3.38}, {"from_charge": "0", "to_charge": "−1", "above_valence_edge_in_hse06_ev": 6.05, "below_conduction_edge_in_hse06_ev": -0.04, "notes_on_hse06": ["Here it lies within the conduction band."]}, {"from_charge": "−1", "to_charge": "0", "above_valence_edge_in_hse06_ev": 3.67, "below_conduction_edge_in_hse06_ev": 2.34}], "u_by_charge_in_hse06_ev": {"+1": 0.53, "0": 1.19}, "states_in_hse06": [{"charge": "+2", "unpaired_electrons": 0, "lowest_of_the_charges_tried_at_fermi_levels": "below 3.19 eV", "formation_energy_in_r2scan_ev": 0.71, "correction_included_in_hse06_ev": 0.44, "bonds_of_the_added_W": "O at 1.75, O at 1.83, O at 1.84, O at 1.87, O at 2.12, O at 2.29 Å", "unpaired_electrons_tried_in_either_method": [0], "starts": {"HSE06": 1, "r²SCAN": 8}, "largest_force_ev_per_angstrom": 0.027, "relaxed_positions_of_atoms_that_moved_over_0.15_angstrom": {"Hf2": [9.75, 8.27, 4.85], "Hf11": [9.92, 2.47, 3.43], "Hf16": [1.18, -0.14, 5.26], "O20": [1.8, 9.52, 5.42], "O21": [1.35, 10.69, 2.01], "O23": [9.33, 8.07, 2.43], "O24": [11.1, 6.37, -0.23], "O26": [4.33, 8.0, 1.11], "O29": [4.93, 4.84, 3.48], "O30": [7.85, 3.9, 3.68], "O35": [2.66, 5.94, 4.36], "O37": [8.0, 9.74, 10.01], "O38": [8.69, 1.14, 4.14], "O43": [5.45, 9.25, 5.97], "O45": [6.68, 2.31, 5.37], "O53": [11.52, 1.29, 3.26], "O56": [3.41, 7.77, 7.03], "O57": [9.44, 10.13, 0.59], "O61": [2.6, 0.87, 4.31], "O70": [3.94, 10.54, 1.84], "O73": [6.27, 0.24, 3.7], "O75": [10.67, 9.81, 3.8], "O80": [9.32, 6.31, 4.74], "O81": [10.92, 4.17, 3.82], "O84": [7.95, 8.82, 5.13], "O86": [-0.79, 8.92, 6.85], "O88": [2.51, 8.17, 3.0], "Si90": [7.23, 0.87, 4.82], "Si105": [1.83, 1.0, 2.92]}}, {"charge": "+1", "unpaired_electrons": 1, "carriers": "on or beside the defect", "lowest_of_the_charges_tried_at_fermi_levels": "above 3.19 eV and below 3.72 eV", "formation_energy_in_r2scan_ev": 3.23, "correction_included_in_hse06_ev": 0.11, "bonds_of_the_added_W": "O at 1.87, O at 1.87, O at 1.92, O at 2.00, O at 2.02, O at 2.21 Å", "atoms_with_most_spin": [{"atom": "W108", "spin": 0.68}], "unpaired_electrons_tried_in_either_method": [1], "starts": {"HSE06": 1, "r²SCAN": 8}, "largest_force_ev_per_angstrom": 0.036, "relaxed_positions_of_atoms_that_moved_over_0.15_angstrom": {"O21": [1.38, 10.58, 2.05], "O26": [4.41, 8.08, 1.14], "O61": [2.77, 0.64, 4.36], "O70": [3.79, 10.75, 1.71]}}, {"charge": "0", "unpaired_electrons": 2, "carriers": "on or beside the defect", "lowest_of_the_charges_tried_at_fermi_levels": "above 3.72 eV and below 4.91 eV", "formation_energy_in_r2scan_ev": 6.26, "bonds_of_the_added_W": "O at 1.93, O at 1.98, O at 2.00, O at 2.02, O at 2.03, O at 2.25 Å", "atoms_with_most_spin": [{"atom": "W108", "spin": 1.41}], "other_minima": [{"uncorrected_energy_over_this_in_hse06_ev": 0.28, "unpaired_electrons": 0}], "unpaired_electrons_tried_in_either_method": [0, 2], "starts": {"HSE06": 2, "r²SCAN": 15}, "largest_force_ev_per_angstrom": 0.028}, {"charge": "−1", "unpaired_electrons": 1, "carriers": "on or beside the defect", "lowest_of_the_charges_tried_at_fermi_levels": "above 4.91 eV", "formation_energy_in_r2scan_ev": 10.33, "correction_included_in_hse06_ev": 0.22, "bonds_of_the_added_W": "O at 1.94, O at 2.00, O at 2.03, O at 2.06, O at 2.12, O at 2.33 Å", "atoms_with_most_spin": [{"atom": "W108", "spin": 0.76}], "other_minima": [{"uncorrected_energy_over_this_in_hse06_ev": 0.09, "unpaired_electrons": 3}, {"uncorrected_energy_over_this_in_hse06_ev": 0.16, "unpaired_electrons": 1}], "unpaired_electrons_tried_in_either_method": [1, 3], "starts": {"HSE06": 3, "r²SCAN": 12}, "largest_force_ev_per_angstrom": 0.039, "relaxed_positions_of_atoms_that_moved_over_0.15_angstrom": {"Hf2": [10.2, 8.36, 5.03], "Hf4": [9.66, 5.91, 10.0], "Hf14": [1.3, 7.4, 10.91], "Hf15": [5.91, 7.23, 0.34], "O26": [4.44, 8.1, 1.09], "O27": [2.53, 1.73, 1.72], "O33": [1.09, 0.97, 6.78], "O44": [0.38, 2.11, 9.39], "O50": [2.0, 1.0, -0.84], "O66": [2.96, 6.29, 10.59], "O67": [2.16, 9.27, 11.35], "O68": [0.77, 8.45, 1.17], "O70": [3.73, 10.83, 1.65], "O76": [1.55, 5.56, 2.15], "O88": [2.72, 7.83, 3.06], "Si91": [2.25, 2.22, 0.19], "Si105": [2.65, 0.47, 2.72], "W108": [2.69, 8.99, 1.5]}}]}